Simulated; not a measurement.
{"formula": "KPO3", "space_group": "P2_1/c", "property": "spin–orbit splittings at the band edges", "method": {"name": "r²SCAN with spin–orbit coupling", "program": "dft", "known_error": "In our tests on 11 semiconductors with no atom heavier than tellurium, r²SCAN's split-off energies were typically 5% under the measured ones (in Carrier and Wei, arXiv:cond-mat/0403409), while its gaps are usually too narrow, and its spin splittings have had only one test against measurement (Sakano et al., arXiv:1205.3005)."}, "notes": ["The bands, and so the gap, were made self-consistent with spin–orbit coupling, with no atom moved.", "The crystal has an inversion, which with time reversal keeps every level twofold, so no band's spins are split.", "The remaining notes are on the crystal's structure and ground state.", "The gap in r²SCAN is typically 20 to 30% too narrow, by our tests."], "values": {"r²SCAN_gap_without_the_coupling_eV": 5.89, "r²SCAN_gap_with_the_coupling_eV": 5.89, "valence_top_at": "Γ", "conduction_bottom_at": "Γ", "valence_spin_splitting_meV": 0, "valence_spin_splitting_coefficient_α_eV_Å": 0, "conduction_spin_splitting_meV": 0, "conduction_spin_splitting_coefficient_α_eV_Å": 0}, "structure": {"cell": {"a": 10.27, "b": 4.562, "c": 14.079, "beta": 101.05}, "sites": [["K", "4e", 0.0661, 0.2198, 0.1735], ["K", "4e", 0.3944, 0.7361, 0.6314], ["P", "4e", 0.2157, 0.2006, 0.4448], ["P", "4e", 0.3122, 0.6988, 0.3475], ["O", "4e", 0.0826, 0.2238, 0.3815], ["O", "4e", 0.2002, 0.7173, 0.2631], ["O", "4e", 0.236, 0.2289, 0.0495], ["O", "4e", 0.276, 0.6249, 0.939], ["O", "4e", 0.3238, 0.1236, 0.8954], ["O", "4e", 0.448, 0.7255, 0.8335]], "relaxed_in": "r²SCAN", "starting_structure": "a calculated one from the Materials Project"}, "ground_state": {"method": "r²SCAN", "program": "dft", "energy_above_hull_meV_per_atom": 0, "magnetic_order": "none"}, "notes_on_the_results": {"notes": ["Without the coupling, neither edge is a threefold level that lies clear of the other bands, so no split-off energy is given."]}, "run_times": {"this_property": ["r²SCAN+SOC single point with band energies (40 atoms, 16 k-points, with a search for the band edges over many further k-points): 33 s on 16 vCPUs (AMD EPYC)."]}}